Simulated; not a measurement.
{"formula": "ErPS4", "space_group": "I4_1/acd", "property": "band gap under pressure", "method": {"name": "r²SCAN, from cells of slightly less and more volume with the shape and atoms relaxed, at 0 K", "program": "our DFT code", "known_error": "In our tests of r²SCAN on nine mostly stiff crystals without moments, the gap's dE/d ln V was on average 1.0 eV from the measured one and its dE/dP 7 meV per GPa, though a soft crystal's error per GPa can be many times that; none of those tests used our PAW files with 4f in the core."}, "notes": ["With 4f held in the core, the band edges are those of the other electrons, and the real crystal may have a 4f level between them.", "The remaining notes are on the crystal's structure and ground state.", "A real form can lie above another if it is made at high pressure or temperature. DFT can also misrank two forms, as r²SCAN puts rutile above anatase, and hcp Co above bcc.", "Er is calculated as trivalent, with its 4f electrons held in the core, so their moment and levels are left out. Its PAW file is pslibrary's, regenerated with an added f projector that was set by agreement with VASP.", "The gap in r²SCAN is usually too narrow, but the 4f levels that are left out, above all Pr's and Tb's, can really lie inside a wide gap, and make the real one narrower still."], "values": {"gap_slope_with_pressure_meV_per_GPa": 25.8, "gap_slope_with_log_volume_eV": -1.2, "least_direct_gap_slope_with_log_volume_eV": -1.34, "hydrostatic_bulk_modulus_GPa": 46.4}, "structure": {"origin_choice": 2, "cell": {"a": 10.669, "c": 18.958}, "sites": [["Er", "8a", 0, 0.25, 0.375], ["Er", "8b", 0, 0.25, 0.125], ["P", "16e", 0.0374, 0, 0.25], ["S", "32g", 0.066, 0.995, 0.66], ["S", "32g", 0.0867, 0.1137, 0.0038]], "relaxed_in": "r²SCAN", "starting_structure": "a measured one from the Crystallography Open Database"}, "ground_state": {"method": "r²SCAN", "program": "our DFT code", "energy_above_hull_meV_per_atom": 11, "band_gap_eV": 2.55, "magnetic_order_without_4f_moments": "none"}, "notes_on_the_results": {"notes": ["With 2% less and more volume (steps of 0.02 in ln V), and the shape and atoms relaxed, the pressure changes by +0.97 and −0.88 GPa, which is a bulk modulus of 46.4 GPa. Each 1% of volume changes a by 0.39% and c by 0.23%.", "The r²SCAN gap changes by +25 meV when squeezed and by −23 meV when stretched, so dE/d ln V is −1.20 eV and dE/dP is 25.8 meV per GPa.", "The least direct gap changes by +28 meV when squeezed and by −26 meV when stretched, so its dE/d ln V is −1.34 eV and its dE/dP is 29.0 meV per GPa.", "The remaining notes are on the crystal's structure and ground state.", "The crystal lies 11 meV per atom above another structure of this formula, one built by analogy with a form of LuPS₄, in space group P2_1/c."]}, "run_times": {"this_property": ["Our DFT code, r²SCAN relaxation in a fixed cell, 5 runs (48 atoms, 36 k-points): from 19 s (1 step) to 41 s (4 steps) on 16 vCPUs (AMD EPYC), summing to 2.5 min.", "Our DFT code, r²SCAN single point with band energies, 3 runs (48 atoms, 16 k-points, bands at 13 k-points): 16 to 18 s each on 16 vCPUs (AMD EPYC), summing to 52 s.", "Together these used 55 vCPU-minutes."]}}